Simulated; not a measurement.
{"formula": "La3ZnO", "space_group": "Cmcm", "property": "electric field gradients and quadrupole couplings", "method": {"name": "r²SCAN+rVV10", "program": "dft", "known_error": "In our tests on 74 crystals, 83 quadrupole couplings of various elements lay typically 10% from the measured ones, and within 25% four times in five, though small ones can be far off."}, "notes": ["The gradients are for atoms at rest. Vzz is the tensor's principal value of largest size. A coupling is the size of eQVzz/h, for the isotope's tabulated quadrupole moment Q (Stone, IAEA, INDC(NDS)-0833, 2021). A site's number counts its element's sites in the structure's order."], "caution": "Some of these results are doubtful; see the notes after them.", "structure": {"cell": {"a": 3.852, "b": 12.726, "c": 10.093}, "sites": [["La", "4c", 0, 0.0537, 0.25], ["La", "8f", 0, 0.3721, 0.0505], ["Zn", "4c", 0, 0.7503, 0.25], ["O", "4a", 0, 0, 0]], "relaxed_in": "r²SCAN+rVV10", "starting_structure": "a calculated one from the Alexandria database"}, "values": {"sites": {"La1": {"Vzz_1e21_V_per_m2": -10.9, "asymmetry": 0.6, "Vzz_axis": "along c", "isotope": "139La", "quadrupole_coupling_size_MHz": 54.2, "highest_NQR_line_MHz": 11.2}, "La2": {"Vzz_1e21_V_per_m2": 11.5, "asymmetry": 0.02, "Vzz_axis": "at 75° to its shortest bond (to O)", "isotope": "139La", "quadrupole_coupling_size_MHz": 57.2, "highest_NQR_line_MHz": 12.3}, "Zn": {"Vzz_1e21_V_per_m2": 4.41, "asymmetry": 0.86, "isotope": "67Zn", "quadrupole_coupling_size_MHz": 13.0, "highest_NQR_line_MHz": 3.52}, "O": {"Vzz_1e21_V_per_m2": 0.26, "asymmetry": 0.08, "isotope": "17O", "quadrupole_coupling_size_MHz": 0.163, "highest_NQR_line_MHz": 0.049}}}, "ground_state": {"method": "r²SCAN+rVV10", "program": "dft", "energy_above_hull_meV_per_atom": 37, "magnetic_order": "none"}, "notes_on_the_results": {"notes": ["At Zn and O, a coarser mesh of k-points may change the gradient by up to a quarter, or by 0.04 × 10²¹ V/m² where it is small.", "Where the asymmetry is near 1, Vzz's sign and axis say little.", "The remaining notes are on the crystal's structure and ground state.", "Another structure of this formula, one from Alexandria in space group Imma, lies 23 meV per atom below the crystal."]}, "run_times": {"this_property": ["r²SCAN+rVV10 single point with electric field gradients, 2 runs (10 atoms): 20 s (800 k-points) and 32 s (1,800 k-points) on 16 vCPUs (AMD EPYC)."]}}